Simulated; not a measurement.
{"formula": "Sc6Pd5Si", "space_group": "Cmmm", "property": "Bader charges", "method": {"name": "r²SCAN, with Bader's analysis of the density", "program": "our DFT code", "known_error": "In our tests on over 100 crystals, our DFT code's and VASP's mean charges of an element differed by 0.01 e in the median, and by about 0.3 e at most, in perchlorates, where our DFT code's match a calculation with all the electrons."}, "notes": ["Sites are numbered by element in the order of the structure's list, and are given only where an element's atoms differ by 0.05 e or more.", "A Bader charge is not an oxidation state: in a salt it's usually smaller, and in an alloy it also counts how the atoms share the space.", "Our own script averages the atoms' charges, and gives any maximum of the density on a bond between two like atoms of a non-metal or metalloid to those atoms.", "Electrons between the atoms, as in an electride, count as an atom's unless the density has a maximum there."], "values": {"mean_charges_e": {"Sc": 1.59, "Pd": -1.58, "Si": -1.61}, "charges_of_unlike_sites_e": {"Pd1": -1.57, "Pd2": -1.62, "Pd3": -1.56}, "mean_basin_volumes_Å3": {"Sc": 10.9, "Pd": 24.8, "Si": 25.2}}, "structure": {"cell": {"a": 4.66, "b": 13.988, "c": 6.588}, "sites": [["Sc", "4k", 0, 0, 0.2487], ["Sc", "8n", 0, 0.3333, 0.2496], ["Pd", "2b", 0.5, 0, 0], ["Pd", "4i", 0, 0.1672, 0], ["Pd", "4j", 0, 0.166, 0.5], ["Si", "2c", 0.5, 0, 0.5]], "relaxed_in": "r²SCAN", "starting_structure": "a calculated one from the Alexandria database"}, "ground_state": {"method": "r²SCAN", "program": "our DFT code", "energy_above_hull_meV_per_atom": 38, "magnetic_order": "none"}, "run_times": {"this_property": ["Our DFT code, r²SCAN single point with Bader charges (12 atoms, 432 k-points): 15 s on 16 vCPUs (AMD EPYC)."]}}